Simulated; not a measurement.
{"formula": "Ru2TaAl", "space_group": "P4/mmm", "property": "orbital make-up of the electronic states", "method": {"name": "r²SCAN, with Löwdin's projections of the states", "program": "our DFT code", "known_error": "In our tests on 61 crystals, our DFT code and VASP agreed within 0.05 eV on a centre and 1 point on a share nine times in ten, but another choice of orbitals often changes a share by 10 to 60% of itself, and typically moves a centre by 0.1 eV, or by 0.3 for an early metal's d and 0.7 for a metal's p."}, "notes": ["Our DFT code projects the states on free atoms' orbitals, made orthogonal by Löwdin's method, and our own script averages over energy, so counts and shares are approximate.", "A shell's centre is the mean energy of the middle 80% of its filled states, over all its element's atoms, and its marks are the means around their 10% and 90% points. Its count includes its share of the bonds, so a formally empty shell has one too.", "Energies are from the Fermi level, and states are counted down to −12 eV, or −17 for Ta 5d and Al 3p. A shell may have gaps between its marks, so its centre is a mean and needn't be a level. Weight in a distant band can pull a mark far out, and the centre too.", "Densities of states are of both spins, and are converged to about 5%, except beside narrow peaks and in dips. Those at the Fermi level are averaged over about 0.1 eV, so beside a steep edge they take in its tail.", "The rest of the states lies in shells that aren't named, such as most elements' outer s, or in no orbital, as between the atoms. Most metals' empty p shells aren't projected on, so their neighbours' counts and shares take in part of that weight.", "These states are calculated without spin–orbit coupling, which would split Ta 5d."], "structure": {"cell": {"a": 4.31, "c": 3.123}, "sites": [["Ru", "2e", 0, 0.5, 0.5], ["Ta", "1a", 0, 0, 0], ["Al", "1c", 0.5, 0.5, 0]], "relaxed_in": "r²SCAN", "starting_structure": "a calculated one from the Open Quantum Materials Database"}, "values": {"filled_shells": {"Ru 4d": {"electrons_per_atom": 7.4, "centre_eV": -3.04, "lower_mark_eV": -5.3, "upper_mark_eV": -1.2}, "Ta 5d": {"electrons_per_atom": 3.7, "centre_eV": -3.71, "lower_mark_eV": -5.8, "upper_mark_eV": -1.5}, "Al 3p": {"electrons_per_atom": 2.2, "centre_eV": -3.87, "lower_mark_eV": -6.6, "upper_mark_eV": -1.4}}, "states_at_the_fermi_level_per_eV_per_atom": 0.085, "mean_states_per_eV_per_atom_in_ranges_from_the_fermi_level": {"−1.5 to 0 eV": 0.54, "−0.3 to 0 eV": 0.13, "0 to 0.3 eV": 0.066, "0 to 1.5 eV": 0.53}, "shares_at_the_fermi_level_percent": {"Ru 4d": 40, "Ta 5d": 27, "Al 3p": 5, "the rest": 28}, "states_at_the_fermi_level_per_eV_per_atom_of_its_element": {"Ru 4d": 0.068, "Ta 5d": 0.093, "Al 3p": 0.017}}, "ground_state": {"method": "r²SCAN", "program": "our DFT code", "energy_above_hull_meV_per_atom": 77, "magnetic_order": "none"}, "notes_on_the_results": {"notes": ["Within 1.5 eV of the Fermi level the density of states, per eV and atom and averaged over about 0.1 eV, is highest (1.62) at the upper end of that range. Within 1.5 eV of the Fermi level it is lowest (0.061) at +0.25 eV.", "The remaining notes are on the crystal's structure and ground state.", "The crystal lies 77 meV per atom above another structure of this formula, one from the Materials Project in space group Fm-3m."]}, "run_times": {"this_property": ["Our DFT code, r²SCAN single point with density of states (4 atoms, 704 k-points, 4,725-point k-mesh for the density of states): 25 s on 4 vCPUs (Intel Xeon)."]}}